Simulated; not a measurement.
{"series": "Capture at the levels of La_Hf–Ti_Hf in Hf₀.₅Zr₀.₅O₂ in hafnia's polar orthorhombic form, with Hf and Zr in alternate (001) planes", "what_changes": "the charge", "about": "These values are gathered from the members' own records, and the series may have further members that aren't given here. A pair of members is compared in the methods that have both. The methods disagree on it if two put it in opposite orders, each by more than any stated margin, and it's otherwise too close to tell if one is within that margin. Signs are counted likewise. A percentage is null where the mean size is within the margin. Agreement between methods doesn't show that they're right.", "quantities": [{"quantity": "the level above the valence band, in eV", "methods_and_checks": ["DFT, in supercells of 120 to 224 sites, with the screened hybrid HSE06, r²SCAN with 1/ε∞ of exact exchange (DD-r²SCAN), the middle-range hybrid HISS and plain r²SCAN. Each has its own band edges and its own curves, along the line between the two charges' minima. A small v is a vacancy. HSE06's levels passed their lab check, missing 55 measured ones, mostly in Si, Ge and GaN, by 0.13 eV on average (10% of the gap), while HISS's and r²SCAN's failed it. HSE06's differences within a host missed by 0.14 eV, nearly their own mean size, its only three in oxides were about 0.4 eV too shallow, and no gate oxide or silicon nitride was checked."], "members": [{"member": "(+2/+1)", "note": "Its own record has further notes. It's outside the gap in r²SCAN. The search for starts, in HSE06 or r²SCAN, met a state well under its own lowest La_Hf–Ti_Hf(+2), at this charge or another, in which the host had rearranged further or another defect had formed. That state wasn't taken as a start. The search for starts, in HSE06 or r²SCAN, met a state well under its own lowest La_Hf–Ti_Hf(+1), at this charge or another, in which the host had rearranged further or another defect had formed. That state wasn't taken as a start.", "HSE06": 0.51, "DD-r²SCAN": 0.9, "HISS": 1.01, "r²SCAN": -0.16}, {"member": "(0/-1)", "note": "Its own record has further notes. The search for starts, in HSE06 or r²SCAN, met a state well under its own lowest La_Hf–Ti_Hf(0), at this charge or another, in which the host had rearranged further or another defect had formed. That state wasn't taken as a start.", "HSE06": 0.82, "DD-r²SCAN": 1.2, "HISS": 1.27}, {"member": "(-1/-2)", "note": "Its own record has further notes.", "HSE06": 4.02, "DD-r²SCAN": 4.3, "HISS": 4.23, "r²SCAN": 3.57}, {"member": "(-2/-3)", "note": "Its own record has further notes.", "HSE06": 5.23, "DD-r²SCAN": 5.53, "HISS": 5.81, "r²SCAN": 4.35}]}, {"quantity": "the mean of the two charges' relaxation energies, in eV", "methods_and_checks": ["DFT, in supercells of 120 to 224 sites, with the screened hybrid HSE06, r²SCAN with 1/ε∞ of exact exchange (DD-r²SCAN), the middle-range hybrid HISS and plain r²SCAN. Each has its own band edges and its own curves, along the line between the two charges' minima. A small v is a vacancy. These missed their lab check: 20 in HSE06, mostly in GaN, were too large by 0.17 eV on average (53% of their mean), as an offset and not a factor, though changes within a host were good to 28%."], "members": [{"member": "(+2/+1)", "note": "Its own record has further notes. HSE06's, DD-r²SCAN's and r²SCAN's rest on an extended curve.", "HSE06": 1.29, "DD-r²SCAN": 1.39, "HISS": 1.53}, {"member": "(0/-1)", "note": "Its own record has further notes. HSE06's, DD-r²SCAN's and r²SCAN's rest on an extended curve.", "HSE06": 1.37, "DD-r²SCAN": 1.4, "HISS": 1.48, "r²SCAN": 1.1}, {"member": "(-1/-2)", "note": "Its own record has further notes.", "HSE06": 1.09, "DD-r²SCAN": 1.12, "HISS": 1.23}, {"member": "(-2/-3)", "note": "Its own record has further notes. r²SCAN's rests on an extended curve.", "HSE06": 0.92, "HISS": 1.1, "r²SCAN": 0.73}]}, {"quantity": "the classical barrier to capturing an electron, in eV, where the level is in the gap and the curves give one under 2.5", "methods_and_checks": ["DFT, in supercells of 120 to 224 sites, with the screened hybrid HSE06, r²SCAN with 1/ε∞ of exact exchange (DD-r²SCAN), the middle-range hybrid HISS and plain r²SCAN. Each has its own band edges and its own curves, along the line between the two charges' minima. A small v is a vacancy. These missed their lab check: half of 16 in HSE06 were 0.12 to 2.3 eV where the measured activation energy is under 0.09, so a high one doesn't show that the real capture is slow."], "members": [{"member": "(+2/+1)", "note": "Its own record has further notes. HSE06's is over 2.5."}, {"member": "(0/-1)", "note": "Its own record has further notes."}, {"member": "(-1/-2)", "note": "Its own record has further notes. r²SCAN's rests on an extended curve.", "HSE06": 0.06, "r²SCAN": 0.0}, {"member": "(-2/-3)", "note": "Its own record has further notes. r²SCAN's rests on an extended curve.", "HSE06": 0.08, "DD-r²SCAN": 0.0, "HISS": 0.03}]}, {"quantity": "the classical barrier to capturing a hole, in eV, where the level is in the gap and the curves give one under 2.5", "methods_and_checks": ["DFT, in supercells of 120 to 224 sites, with the screened hybrid HSE06, r²SCAN with 1/ε∞ of exact exchange (DD-r²SCAN), the middle-range hybrid HISS and plain r²SCAN. Each has its own band edges and its own curves, along the line between the two charges' minima. A small v is a vacancy. These missed their lab check: half of 16 in HSE06 were 0.12 to 2.3 eV where the measured activation energy is under 0.09, so a high one doesn't show that the real capture is slow."], "members": [{"member": "(+2/+1)", "note": "Its own record has further notes. DD-r²SCAN's rests on an extended curve.", "DD-r²SCAN": 0.04, "HISS": 0.05}, {"member": "(0/-1)", "note": "Its own record has further notes. HSE06's, DD-r²SCAN's and r²SCAN's rest on an extended curve.", "HSE06": 0.04, "DD-r²SCAN": 0.0, "HISS": 0.01}, {"member": "(-1/-2)", "note": "Its own record has further notes."}, {"member": "(-2/-3)", "note": "Its own record has further notes. HSE06's is over 2.5."}]}]}